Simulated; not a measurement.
{"formula": "Sc6Pt2Ga", "space_group": "Immm", "property": "electric field gradients and quadrupole couplings", "method": {"name": "r²SCAN", "program": "dft", "known_error": "These runs use's own PAW data, which differ from the ground state's."}, "notes": ["The gradients are for atoms at rest. Vzz is the tensor's principal value of largest size. A coupling is the size of eQVzz/h, for the isotope's tabulated quadrupole moment Q (Stone, IAEA, INDC(NDS)-0833, 2021). A site's number counts its element's sites in the structure's order.", "Spin–orbit coupling is left out, which can move the gradients at and beside Pt. In our tests it moved some heavy elements' by next to nothing, and Bi's in Bi₂Se₃ by over half."], "structure": {"cell": {"a": 8.869, "b": 8.876, "c": 9.599}, "sites": [["Sc", "8l", 0, 0.3002, 0.2379], ["Sc", "8m", 0.2098, 0, 0.1687], ["Sc", "8n", 0.284, 0.3182, 0], ["Pt", "4g", 0, 0.1601, 0], ["Pt", "4i", 0, 0, 0.3586], ["Ga", "2b", 0, 0.5, 0.5], ["Ga", "2d", 0.5, 0, 0.5]], "relaxed_in": "r²SCAN", "starting_structure": "a guess, made by putting other elements into a known structure and scaling its cell"}, "values": {"sites": {"Sc1": {"Vzz_1e21_V_per_m2": 2.77, "asymmetry": 0.47, "isotope": "45Sc", "quadrupole_coupling_size_MHz": 14.7, "highest_NQR_line_MHz": 3.08}, "Sc2": {"Vzz_1e21_V_per_m2": -0.94, "asymmetry": 0.65, "isotope": "45Sc", "quadrupole_coupling_size_MHz": 5.02, "highest_NQR_line_MHz": 1.03}, "Sc3": {"Vzz_1e21_V_per_m2": -4.54, "asymmetry": 0.44, "isotope": "45Sc", "quadrupole_coupling_size_MHz": 24.1, "highest_NQR_line_MHz": 5.07}, "Pt1": {"Vzz_1e21_V_per_m2": 52.7, "asymmetry": 0.61, "Vzz_axis": "along c"}, "Pt2": {"Vzz_1e21_V_per_m2": -26.1, "asymmetry": 0.45, "Vzz_axis": "along b"}, "Ga1": {"Vzz_1e21_V_per_m2": 3.5, "asymmetry": 0.15, "isotope": "69Ga", "quadrupole_coupling_size_MHz": 14.5, "highest_NQR_line_MHz": 7.26}, "Ga2": {"Vzz_1e21_V_per_m2": 3.51, "asymmetry": 0.4, "isotope": "69Ga", "quadrupole_coupling_size_MHz": 14.5, "highest_NQR_line_MHz": 7.44}}}, "ground_state": {"method": "r²SCAN", "program": "dft", "energy_above_hull_meV_per_atom": 70, "magnetic_order": "none"}, "notes_on_the_results": {"notes": ["By Löwdin's projections in the DFT code, Pt1's d orbitals hold 8.95 electrons, and dxy + dx²−y² − (dxz + dyz)/2 − dz² is −0.02, with z along the axis of Vzz; Pt2's d orbitals hold 9.01 electrons, and dxy + dx²−y² − (dxz + dyz)/2 − dz² is −0.02, with z along the axis of Vzz. These counts move charge from anions to cations, so they compare only between sites with like neighbours, and to about 0.03 electron. A positive imbalance makes Vzz more positive, but uneven p orbitals, which aren't counted, often outweigh it.", "The gradient at Pt1 and Pt2 is what is left of large parts that cancel.", "At Sc1, Sc2, Sc3, Ga1 and Ga2, a coarser mesh of k-points may change the gradient by up to a quarter, or by 0.04 × 10²¹ V/m² where it is small.", "We haven't compared a gradient at Pt1 and Pt2 with measurement, so the known error doesn't cover it."]}, "run_times": {"this_property": ["r²SCAN single point with electric field gradients (18 atoms, 500 k-points): 3.4 min on 4 vCPUs (Intel Xeon).", "r²SCAN single point with electric field gradients on a coarser k-mesh as a check (18 atoms, 256 k-points): 90 s on 4 vCPUs (Intel Xeon).", "r²SCAN single point (18 atoms, 256 k-points): 34 s on 16 vCPUs (Intel Xeon).", "Together these used 29 vCPU-minutes."]}}